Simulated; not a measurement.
{"formula": "TlInGaBr3", "space_group": "P2_1/m", "property": "Bader charges", "method": {"name": "r²SCAN+rVV10, with Bader's analysis of the density", "program": "our DFT code", "known_error": "In our tests on over 100 crystals, our DFT code's and VASP's mean charges of an element differed by 0.01 e in the median, and by about 0.3 e at most, in perchlorates, where our DFT code's match a calculation with all the electrons."}, "notes": ["A Bader charge is not an oxidation state: in a salt it's usually smaller, and in an alloy it also counts how the atoms share the space.", "Our own script averages the atoms' charges, and gives any maximum of the density on a bond between two like atoms of a non-metal or metalloid to those atoms.", "The values leave out spin–orbit coupling.", "The remaining notes are on the crystal's structure and ground state.", "Without spin–orbit coupling, the gap in r²SCAN+rVV10 of a halide of Tl or Pb is typically about 10% too narrow."], "caution": "The crystal's structure or ground state is in some doubt; see the notes after the results.", "structure": {"cell": {"a": 8.405, "b": 4.256, "c": 10.504, "beta": 87.72}, "sites": [["Tl", "2e", 0.272, 0.25, 0.0876], ["In", "2e", 0.8394, 0.25, 0.3191], ["Ga", "2e", 0.5888, 0.25, 0.5459], ["Br", "2e", 0.0094, 0.25, 0.8492], ["Br", "2e", 0.1901, 0.25, 0.4048], ["Br", "2e", 0.4745, 0.25, 0.7819]], "relaxed_in": "r²SCAN+rVV10", "starting_structure": "a calculated one from the Alexandria database"}, "values": {"mean_charges_e": {"Tl": 0.67, "In": 0.72, "Ga": 0.54, "Br": -0.65}, "mean_basin_volumes_Å3": {"Tl": 32.8, "In": 28.5, "Ga": 19.8, "Br": 35.4}}, "ground_state": {"method": "r²SCAN+rVV10", "program": "our DFT code", "energy_above_hull_meV_per_atom": 78, "magnetic_order": "none"}, "notes_on_the_results": {"notes": ["The remaining notes are on the crystal's structure and ground state.", "The crystal's relaxation moved far from the starting structure."]}, "run_times": {"this_property": ["Our DFT code, r²SCAN+rVV10 single point with Bader charges (12 atoms, 120 k-points): 7 s on 16 vCPUs (AMD EPYC)."]}}